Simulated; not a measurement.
{"formula": "NiPt2", "space_group": "Pnma", "property": "relaxed structure and formation energy", "method": {"name": "r²SCAN", "program": "our DFT code", "known_error": "On magnetic metals in our tests, it missed measured formation enthalpies by 0.08 eV per atom and volumes by 2% on average. Its competing phases and elements may have used any of our builds. Put on one zero, their energies agreed within 0.13 meV per atom in nine of ten, but about one magnetic run in fifty ended in another state."}, "notes": ["A learned potential took the relaxation's first steps, and DFT finished it. No distortion of lower symmetry was looked for, except any that an order of spins or orbitals brings, so the crystal may be unstable against one.", "The values with spin–orbit coupling rest on a further run, with no atom moved and the spins started along c. All the others leave it out. In our tests on six compounds, our DFT code and VASP differed by 0.01 eV per atom on average in the coupling's effect on the formation energy.", "The hull is built from a list of measured and predicted phases of these elements, in the same method. Most of those were relaxed by a learned potential and then loosely by DFT, which in a few left the potential's cell as it was.", "In our tests the cohesive energies of 22 transition metals missed by 0.4 eV per atom on average, and a compound carries its elements' errors in proportion.", "The states at the Fermi level are averaged over about 0.1 eV.", "A label such as Pt1 counts that element's sites, in the structure's order.", "The formation energy is relative to ferromagnetic fcc Ni and fcc Pt.", "r²SCAN can give a metal moments that are too large, or that the real one lacks, and can choose the wrong order."], "values": {"formation_energy_eV_per_atom": -0.101, "energy_above_hull_meV_per_atom": 24, "cohesive_energy_eV_per_atom": 5.44, "band_gap_eV": 0.0, "states_at_fermi_level_per_eV_per_atom": 0.65, "unenhanced_sommerfeld_coefficient_mJ_per_K2_per_mol_of_atoms": 1.52, "density_g_per_cm3": 17.55, "volume_Å3_per_atom": 14.15, "magnetic_order": "ferromagnetic", "kind_of_order_is_decided_in_this_method": true, "net_moment_μB_per_formula_unit": 1.69, "formation_energy_with_spin_orbit_eV_per_atom": -0.088, "band_gap_with_spin_orbit_eV": 0.0, "states_at_fermi_level_with_spin_orbit_per_eV_per_atom": 0.69, "dimensions_of_bonding": 3, "is_polar": false, "nearest_neighbours_Å": {"Ni–Pt": 2.58}, "neighbours": {"Ni": "8 Pt at 2.58 to 2.81 Å and 4 Ni (2 at 2.74 and 2 at 2.83 Å) [cuboctahedron]", "Pt1": "5 Ni (1 at 2.58, 2 at 2.60 and 2 at 2.81 Å) and 7 Pt at 2.71 to 2.80 Å [cuboctahedron]", "Pt2": "3 Ni (2 at 2.64 and 1 at 2.68 Å) and 9 Pt at 2.71 to 2.80 Å [cuboctahedron]"}, "lowest_mixture_of_other_formulas": [{"formula": "Ni3Pt5", "space_group": "P4/mmm", "share_of_atoms": 0.727, "formation_energy_eV_per_atom": -0.125, "structure_is_from": "Alexandria"}, {"formula": "Ni2Pt7", "space_group": "P-31m", "share_of_atoms": 0.273, "formation_energy_eV_per_atom": -0.093, "structure_is_from": "Alexandria"}], "energy_above_that_mixture_meV_per_atom": 15}, "structure": {"cell": {"a": 7.712, "b": 2.738, "c": 8.046}, "sites": [["Ni", "4c", 0.1322, 0.25, 0.0872], ["Pt", "4c", 0.1109, 0.25, 0.7677], ["Pt", "4c", 0.1318, 0.25, 0.4204]], "relaxed_in": "r²SCAN", "before_relaxation": {"source": "a calculated one from the Alexandria database", "space_group": "Pnma", "cell": {"a": 7.735, "b": 2.746, "c": 8.123}, "sites": [["Ni", "4c", 0.1262, 0.25, 0.0843], ["Pt", "4c", 0.1159, 0.25, 0.7609], ["Pt", "4c", 0.1326, 0.25, 0.4204]]}}, "notes_on_the_results": {"notes": ["The crystal lies 24 meV per atom above another structure of this formula, one from Alexandria in space group I4/mmm. That structure has a formation energy of −0.125 eV per atom and 13.9 Å³ per atom, and is listed with 3 atoms in its primitive cell. On its own mesh of k-points, that structure's gap is zero in r²SCAN."]}, "run_times": {"relaxation_and_ground_state": ["The learned potential PET-OMat, first guess at the structure, which DFT may not use (12 atoms): 8 s on 4 vCPUs (AMD EPYC).", "Our DFT code, r²SCAN single point, 9 runs (12 atoms): from 28 s (216 k-points, light settings) to 72 s (216 k-points, spin-polarised, light settings) on 4 vCPUs, summing to 7.2 min.", "Our DFT code, r²SCAN single point, 13 runs (spin-polarised): from 8 s (12 atoms, 216 k-points, light settings) to 86 s (24 atoms, 270 k-points) on 16 vCPUs, summing to 5.4 min.", "Our DFT code, r²SCAN relaxation, 3 runs (spin-polarised): from 29 s (12 atoms, 224 k-points, 5 steps) to 98 s (24 atoms, 270 k-points, 4 steps) on 16 vCPUs (Intel Xeon), summing to 2.9 min.", "Our DFT code, r²SCAN single point with band energies (12 atoms, 550 k-points, bands at 254 k-points, spin-polarised): 65 s on 16 vCPUs (Intel Xeon).", "Our DFT code, r²SCAN single point with density of states (12 atoms, 108 k-points, 864-point k-mesh for the density of states, spin-polarised): 33 s on 16 vCPUs (Intel Xeon).", "Our DFT code, r²SCAN+SOC single point with density of states (12 atoms, 108 k-points, 864-point k-mesh for the density of states): 2.0 min on 16 vCPUs (Intel Xeon).", "Together these used 3.7 vCPU-hours."]}}